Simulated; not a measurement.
{"formula": "Ba3NF3", "space_group": "P2_1/m", "property": "point defect", "of": {"defect": "N on F's site", "site": ["F", "2e", 0.0103, 0.25, 0.108]}, "method": {"name": "r²SCAN supercell at one k-point, searched from several starting structures in PBEsol, relaxed in VASP, given its energies by single points in our DFT code, corrected for its size, and set against HSE06's band edges", "program": "VASP 6.6.1 for the supercells' structures, with our DFT code for their energies, our DFT code for the band edges and the permittivity, and pydefect 0.10.1 for the correction", "known_error": "This sort of defect wasn't checked systematically, but donors' levels deeper than 0.1 eV were 0.4 eV from measured ones on average, and anion vacancies' 0.6 eV, and localised holes were up to 0.8 eV too deep; formation energies were 0.5 eV off for Schottky and Frenkel pairs, nearly all in halides, and a like calculation of neutral oxygen vacancies was 0.8 eV off. All those tests but the oxygen vacancies' had VASP's energies for the supercells, and not our DFT code's. The cells weren't relaxed again in our DFT code, which would usually change the energies only slightly. A capture's relaxation and emission peak are more sensitive to that."}, "notes": ["Only the nearest neighbours are listed, so longer bonds may be left out.", "The remaining notes are on the crystal's structure and ground state.", "The gap in r²SCAN is typically 20 to 30% too narrow, by our tests."], "caution": "Some of these results are doubtful; see the notes after them.", "values": {"host_band_gap_eV": 2.27, "stable_charges": [0, -1, -2], "further_charges_may_be_stable": true, "transition_levels": [{"charges": "0/-1", "above_valence_band_eV": null, "below_conduction_band_eV": null}, {"charges": "-1/-2", "above_valence_band_eV": 0.89, "below_conduction_band_eV": 1.39, "kind": "hole localised at the defect"}], "formation_energy_with_fermi_level_at_valence_band_top_eV": {"0": null, "-1": 2.75, "-2": 3.64}, "formation_energy_with_fermi_level_in_mid_gap_eV": 1.36, "growth_for_these_energies": {"chemical_potentials_from_elements_at_0_K_eV": {"N": -0.82, "F": -6.02}, "in_equilibrium_with": ["the phases into which the crystal would decompose, in its place", "solid BaF₂ from the Materials Project", "solid Ba₂NF from the Materials Project", "solid Ba₁₂N₇ from our own calculations"]}, "unpaired_electrons": {"-1": 1, "-2": 0}, "capture_of_a_carrier": {"charge_before": -1, "captures": "electron", "zero_phonon_line_eV": 1.39, "relaxation_energy_eV": null, "mean_phonon_energy_meV": null, "huang_rhys_factor": null, "classical_barrier_to_nonradiative_capture_eV": null, "emission_peak_if_radiative_eV": null, "emission_width_at_300_K_eV": null}}, "structure": {"cell": {"a": 7.602, "b": 4.052, "c": 10.602, "beta": 102.14}, "sites": [["Ba", "2e", 0.0831, 0.25, 0.3677], ["Ba", "2e", 0.2247, 0.25, 0.9244], ["Ba", "2e", 0.5933, 0.25, 0.3453], ["N", "2e", 0.1675, 0.25, 0.657], ["F", "2e", 0.0103, 0.25, 0.108], ["F", "2e", 0.5544, 0.25, 0.0977], ["F", "2e", 0.6478, 0.25, 0.6053]], "relaxed_in": "r²SCAN", "starting_structure": "a calculated one from the Alexandria database"}, "ground_state": {"method": "r²SCAN", "program": "our DFT code", "energy_above_hull_meV_per_atom": 41, "magnetic_order": "none"}, "notes_on_the_results": {"notes": ["Charges from 0 to −2 were calculated, in a supercell of 56 atoms whose images lie 11.1 Å apart. There, at one mean-value k-point, away from Γ, VASP relaxed ten defect structures with PBEsol, and then, with r²SCAN, the best at each charge that the defect held. A relaxation stops, often at its first step in the second functional, once it is predicted to gain under 4 meV more in the first or 8 meV in the second, and that gain is counted. One that runs out of steps may have up to 50 meV left. The size correction (after Kumagai and Oba) uses a static permittivity of 14 to 37 by axis. Of three sites it is on the one that is lowest at a charge of −2, by 0.06 and 0.10 eV in PBEsol. Its other charges were started only there, and on another site its levels may differ.", "Aligned by the mean electrostatic potential, HSE06's valence-band top lies 0.49 eV below r²SCAN's, and its conduction-band bottom 0.25 eV above r²SCAN's, whose gap is 1.53 eV with the supercell's settings. Unless it is said below, a deep level stays put while those edges move, so its depth changes by that edge's shift.", "The formation energies and levels are from single points in our DFT code with r²SCAN, at the same k-point, on the structures that VASP relaxed: the perfect cell's and the defect's at charges of −1 and −2, and also as the trapped hole distorts it. The elements' energies are our DFT code's too, as the chemical potentials are. The structures, the spins, the orbitals that decide which states count, the band masses and the relaxation that follows a capture are VASP's. So are r²SCAN's own gap and band edges above, and the energy by which the perfect crystal traps a carrier, which therefore compares only roughly with the energies here.", "The level (0/−1) isn't given: a further hole may well be held like the one before it, but this method can't show how deeply. At the level (−1/−2) the hole is localised on a single N (one with 4 Ba neighbours). Its energy is taken from the orbital that it empties, in the distorted cell with that orbital filled, since r²SCAN would spread it out, and moves with the valence-band top from r²SCAN to HSE06. It isn't known whether the defect can turn positive.", "At a charge of −2, it has 4 Ba at 2.53 to 2.57 Å, where F had 4 Ba at 2.67 to 2.79 Å and 2 F at 3.04 Å (of which 2 F are now 3.25 Å away). At a charge of −1 the defect has the localised hole. 59% of its orbital is on one N, with 23% in all on two Ba and 8% on another N, up to 5.6 Å away. The first N's 4 bonds to Ba, of 2.53 to 2.57 Å, change by between −0.09 and +0.21 Å. The N moves 0.25 Å relative to those neighbours.", "By these energies the crystal can't form from F₂ and N₂ at 1000 K and 1 bar (−1.09 eV for F and −1.03 eV for N), so, of the growths that its competing phases allow, the one that needs the least of those gases is taken, whether or not it is the best. These energies put the crystal 41 meV per atom above its competing phases of other formulas, so it is taken as level with them, which narrows the chemical potentials' range or fixes them.", "At a charge of −1 the defect can capture an electron from the conduction-band bottom, which frees 1.39 eV. The energy that the atoms then give to phonons is too sensitive to the small forces that were left on the initial structure, so it isn't given, and nor is what follows from it. Any error in HSE06's gap passes into these energies.", "By this method a hole also traps itself in the perfect crystal, by 0.48 eV, so no more than the rest of its depth binds it to the defect.", "These numbers aren't settled, and are only for information. With the Fermi level at the valence-band top, the formation energy came out at 2.66 eV or less at a charge of 0. A bound isn't a run's energy, but that of the next charge with a weakly bound carrier added.", "With the Fermi level less than 0.46 eV below the conduction-band bottom its energy is below zero, so it would form until it had pushed the Fermi level back."]}, "run_times": {"this_property": ["Our DFT code, r²SCAN single point (14 atoms, 30 k-points): 10 s on 4 vCPUs (Intel Xeon).", "Our DFT code, HSE06 single point with band energies (14 atoms, 30 k-points, bands at 5 k-points): 84 s on 16 vCPUs (AMD EPYC).", "Our DFT code, r²SCAN single point with band energies (14 atoms, 70 k-points, bands at 4 k-points): 17 s on 4 vCPUs (Intel Xeon).", "Our DFT code, r²SCAN DFPT Γ-point phonons, permittivity and Born charges with their ground state (14 atoms, 48 k-points, further k-points of its own for the field's response): 52 s on 16 vCPUs (AMD EPYC).", "pydefect, finite-size charge corrections, 17 runs: 2 to 7 s each on 4 vCPUs, summing to 53 s.", "Our DFT code, r²SCAN single point, 4 runs (56 atoms, 1 k-point): from 18 s (charged cell) to 58 s (spin-polarised, charged cell) on 4 vCPUs (Intel Xeon), summing to 2.4 min.", "Our DFT code, r²SCAN single point with band energies (14 atoms, 70 k-points, bands at 14 k-points): 19 s on 4 vCPUs (Intel Xeon).", "Its runs, timed or not, include those on the perfect crystal, and any on an element, but not those behind its hull of competing phases."]}}